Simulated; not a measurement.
{"formula": "MgTiO3", "space_group": "R-3", "property": "barrier to an ion's migration", "of": {"ion": "Mg", "charge": 2, "mechanism": "interstitial", "path": "the easiest"}, "method": {"name": "r²SCAN in a supercell, on paths from nudged elastic bands in the learned potential PET-MAD", "program": "The DFT code, with UPET 0.3.1 and ASE 3.30 for the paths", "known_error": "For insulators' own interstitials we have compared only four barriers with measurements, and plain r²SCAN was 0.2 to 0.4 eV too low for F in three fluorites, and 0.06 for Ag in AgBr; the highest of those barriers is about 1.0 eV."}, "notes": ["The barrier is the least energy, above the lowest form of one isolated interstitial, at which the hops that were found join into an endless path. The energy to make the interstitial, its binding to other defects, and zero-point motion are left out.", "The supercell has 80 atoms and repeats every 10.1 Å, with the crystal's lattice held. The interstitial is made by adding Mg²⁺, against a uniform background charge, so no polaron goes with it.", "The potential's own values, the hops' lengths and the size corrections come from structures that the learned potential PET-MAD relaxed and DFT didn't. The potential was trained on r²SCAN, and has no notion of charge.", "Each energy has its own size correction, for the strain between the defect and its periodic copies, which the potential finds in a cell of 320 atoms.", "Fixed settings of the search for hops, unless a run says otherwise: BFGS relaxes the defect's forms to 0.015 eV/Å or for 150 steps, whichever comes first. A band starts with 5 to 9 images between its ends, and has springs of 1 eV/Å² and the improved tangent. FIRE moves it to 0.3 eV/Å or for 25 steps, and then, with its top image climbing and looser limits for the others, to 0.04 eV/Å or for 80 steps. A band that passes a resting place is split there. A top image that hasn't settled is then moved on its own, by BFGS. A hop is given up if its ends relax to other places, if over 0.12 eV/Å is left on its top image, or if an atom jumps over 2.2 Å between images. In a larger cell BFGS relaxes each form and saddle to 0.01 eV/Å or for 110 steps, with a saddle kept from moving along its band. Any band still running 120 minutes into the search is stopped, and so is any relaxation at 180 minutes.", "Fixed settings of DFT's correction of a hop: it takes up to 10 quasi-Newton steps, which start from the potential's force constants and move no atom over 0.2 Å. They end once the next is predicted to change the energy by under 0.02 eV, or 0.06 after the last that is allowed, and that change is added. A saddle whose first forces reach 0.15 eV/Å (rms) is also tested by a step off it.", "The remaining notes are on the crystal's structure and ground state.", "In a wide-gap oxide of Ti, V, Nb, Ta, Mo or W, the gap in r²SCAN is typically 0 to 15% below the measured edge of absorption, by our tests."], "caution": "Some of these results are doubtful; see the notes after them.", "structure": {"cell": {"a": 5.054, "c": 13.879}, "sites": [["Mg", "6c", 0, 0, 0.1454], ["Ti", "6c", 0, 0, 0.356], ["O", "18f", 0.0177, 0.3717, 0.92]], "relaxed_in": "r²SCAN", "starting_structure": "a measured one from the Crystallography Open Database"}, "values": {"barrier_eV": 2.17, "path_crosses_the_crystal": "in all three directions", "hops_calculated_in_DFT": [{"between": "form A and form B", "atoms_move_by_Å": [2.93, 2.02], "saddle_above_the_lowest_form_eV": 2.17}], "neighbours_of_the_ion_that_moves_farthest": {"at_the_limiting_saddle": "4 O at 1.82 to 2.11 Å, 1 more O at 2.52 Å and 2 Ti at 2.57 to 2.68 Å", "nearest_other_atom_there": "Mg at 2.64 Å", "nearest_O_there_had_they_not_moved": "1.37 to 2.39 Å", "nearest_O_when_it_is_on_its_lattice_site": "6 at 2.05 to 2.15 Å"}, "size_correction_in_the_barrier_eV": 0.04, "by_the_learned_potential_alone": {"barrier_eV": 2.12, "energies_along_the_limiting_hop_without_size_correction_eV": [0.0, 0.61, 1.69, 2.08, 1.87, 1.35, 1.14, 0.81, 0.25], "limiting_hop_bows_by_Å": 0.0}}, "ground_state": {"method": "r²SCAN", "program": "dft", "energy_above_hull_meV_per_atom": 0, "magnetic_order": "none"}, "notes_on_the_results": {"notes": ["As the potential relaxes it, without DFT, the interstitial can rest in several forms. Form A is at (0.00, 0.00, 0.00), with 6 O at 2.02 Å and 6 Ti at 2.98 Å. Form B, which is 0.37 eV higher, is at (0.33, 0.67, 0.17), with 6 O at 2.02 Å and 2 Ti at 2.46 Å.", "On the potential's interstitial and saddle, r²SCAN found forces of 0.18 eV/Å (rms). Relaxing them in r²SCAN moved atoms by up to 0.04 Å. That took 1 step for the interstitial and 1 step for the saddle.", "In the supercell the potential has 2.08 eV for the saddle that limits its own easiest path, and on the same structures, with no atom moved, a second potential, PET-OMat, has 2.13 eV.", "The search follows a limited number of forms and hops, and can miss a lower path. Of 7 candidate hops, 4 were followed to a saddle, and 2 of those proved to be several hops in a row."]}, "run_times": {"this_property": ["The learned potential PET-MAD, relaxations and nudged elastic bands for an interstitial's hops (81 atoms, at least 4 paths, minima and saddles relaxed again with 321 atoms): 23 min on 16 vCPUs (AMD EPYC).", "The learned potential PET-MAD, finite-difference Hessian to precondition DFT's steps, 2 runs (81 atoms): 91 s each on 4 vCPUs (AMD EPYC).", "r²SCAN single point, 5 runs (81 atoms, 1 k-point, charged cell): 17 to 21 s each on 4 vCPUs (AMD EPYC), summing to 95 s.", "Together these used 6.5 vCPU-hours."]}}